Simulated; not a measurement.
{"formula": "CoP2O6", "space_group": "C2/c", "property": "electronic permittivity and Born charges", "method": {"name": "HSE06 perturbation theory, with the ions held, on the structure from r²SCAN+U (U = 2.3 eV on Co), in its magnetic order and averaged over that order's domains", "program": "dft", "known_error": "In our tests of HSE06 on 15 magnetic insulators, beside four in which it gave no value or didn't finish, the electronic permittivity was typically 6% from the measured one, and no crystal's mean error was much over 10%, except in two compounds of Eu, whose values were 20 and 51% too high."}, "notes": ["The indices and the reflectance, at normal incidence, hold well below the gap and above the vibrations, and the polarisability is by Clausius and Mossotti's relation. A single permittivity is a mean over directions, and the single index and the reflectance follow from the mean electronic permittivity. The principal indices are listed lowest first, and the birefringence is their spread.", "Tensors have x along a and y in the plane of a and b, and a Born tensor is that of the atom at its site's listed position, with a row for each direction of the field. An element's sites are numbered in the structure's order.", "The structure's stability wasn't tested in HSE06.", "The remaining notes are on the crystal's structure and ground state.", "In our tests on oxides, the gap in r²SCAN with a U missed measured ones by 0.5 eV on average, and was about as often too wide as too narrow.", "r²SCAN+U can choose the wrong magnetic order, or give one to a crystal that really has none."], "caution": "The crystal's structure or ground state is in some doubt; see the notes after the results.", "structure": {"cell": {"a": 11.808, "b": 8.31, "c": 9.961, "beta": 118.6}, "sites": [["Co", "4c", 0.25, 0.25, 0], ["Co", "4e", 0, 0.5527, 0.25], ["P", "8f", 0.009, 0.2372, 0.4764], ["P", "8f", 0.1964, 0.0077, 0.6957], ["O", "8f", 0.0348, 0.3795, 0.408], ["O", "8f", 0.0477, 0.2574, 0.917], ["O", "8f", 0.0793, 0.113, 0.1558], ["O", "8f", 0.1406, 0.1387, 0.5622], ["O", "8f", 0.201, 0.4197, 0.8239], ["O", "8f", 0.2329, 0.0791, 0.846]], "relaxed_in": "r²SCAN+U (U = 2.3 eV on Co)", "starting_structure": "a measured one from the Crystallography Open Database"}, "values": {"electronic_permittivity": 2.67, "refractive_index": 1.63, "principal_refractive_indices": [1.624, 1.636, 1.643], "birefringence": 0.019, "reflectance_below_the_gap": 0.058, "electronic_polarisability_Å3_per_formula_unit": 9.16, "electronic_permittivity_tensor": [[2.64, 0, 0.01], [0, 2.7, 0], [0.01, 0, 2.67]], "born_charges_e": [{"site": "Co1", "mean": 2.36, "tensor": [[2.3, 0.01, -0.18], [-0.11, 2.31, 0.04], [-0.28, 0.38, 2.47]]}, {"site": "Co2", "mean": 2.52, "tensor": [[2.45, 0, -0.17], [0, 2.52, 0], [0.03, 0, 2.58]]}, {"site": "P1", "mean": 3.69, "tensor": [[3.59, 0.28, 0.14], [-0.35, 3.97, 0.23], [0.16, -0.39, 3.5]]}, {"site": "P2", "mean": 3.69, "tensor": [[3.55, -0.67, 0.39], [0.04, 3.8, 0.19], [0.3, 0.27, 3.73]]}, {"site": "O1", "mean": -1.51, "tensor": [[-1.19, -0.47, 0.32], [-0.37, -1.94, 0.54], [0.26, 0.67, -1.41]]}, {"site": "O2", "mean": -1.62, "tensor": [[-2.01, -0.06, 0.32], [-0.34, -1.31, 0.45], [0.37, 0.25, -1.55]]}, {"site": "O3", "mean": -1.76, "tensor": [[-1.61, 0.74, -0.55], [0.82, -2.1, 0.87], [-0.55, 0.78, -1.56]]}, {"site": "O4", "mean": -1.73, "tensor": [[-1.44, 0.69, -0.65], [0.56, -1.92, 0.89], [-0.58, 0.93, -1.84]]}, {"site": "O5", "mean": -1.65, "tensor": [[-2.2, -0.62, 0.04], [-0.4, -1.46, 0.38], [-0.11, 0.24, -1.31]]}, {"site": "O6", "mean": -1.53, "tensor": [[-1.07, 0.2, 0.16], [0.2, -1.45, -0.7], [0.27, -0.74, -2.08]]}]}, "ground_state": {"method": "r²SCAN+U", "program": "dft", "energy_above_hull_meV_per_atom": 0, "magnetic_order": "ferrimagnetic", "kind_of_order_is_decided_in_this_method": false}, "notes_on_the_results": {"notes": ["The remaining notes are on the crystal's structure and ground state.", "The magnetic order is undecided, since the lowest states are too close to rank with confidence."]}, "run_times": {"this_property": ["HSE06 single point (36 atoms, 9 k-points, spin-polarised): 9.3 min on 16 vCPUs (AMD EPYC).", "HSE06 DFPT permittivity and Born charges with their ground state (36 atoms, 9 k-points, spin-polarised): 38 min on 32 vCPUs (AMD EPYC).", "Together these used 23 vCPU-hours."]}}